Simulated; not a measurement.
{"formula": "Pb3O4", "space_group": "P4_2/mbc", "property": "vacancy", "of": {"defect": "O vacancy", "site": ["O", "8h", 0.0946, 0.6341, 0], "charge": 0}, "method": {"name": "r²SCAN supercell, relaxed in a fixed cell", "program": "dft", "known_error": "In 25 pure metals the vacancy's energy was 0.3 eV from the measured one on average and up to 1.1 eV off, and O's in twelve oxides 0.8 eV and up to 1.9; no alloy or metallic compound was checked, and of magnetic compounds only two oxides, whose O vacancies were 0.3 and 0.9 eV too high."}, "notes": ["It is in a supercell of 84 atoms that repeats every 11.1 Å.", "In the compound the chemical potential of O is at most its element's, and wherever it is lower, the vacancy costs less by as much.", "Only the neutral defect was calculated, though in a crystal with a gap a charged one may cost less.", "An element's sites are numbered in the order in which the structure lists them.", "The values leave out spin–orbit coupling.", "The remaining notes are on the crystal's structure and ground state.", "The gap in r²SCAN is typically 20 to 30% too narrow, by our tests."], "values": {"formation_energy_with_its_atom_put_in_its_element_eV": 2.39, "the_same_with_no_atom_moved_eV": 3.23, "element_as": "O₂ molecules", "change_of_net_moment_muB": 0.0}, "structure": {"cell": {"a": 8.903, "c": 6.629}, "sites": [["Pb", "4d", 0, 0.5, 0.25], ["Pb", "8h", 0.1453, 0.1641, 0], ["O", "8g", 0.329, 0.829, 0.25], ["O", "8h", 0.0946, 0.6341, 0]], "relaxed_in": "r²SCAN", "starting_structure": "a measured one from the Crystallography Open Database"}, "ground_state": {"method": "r²SCAN", "program": "dft", "energy_above_hull_meV_per_atom": 0, "magnetic_order": "none"}, "notes_on_the_results": {"notes": ["Of the sites that DFT relaxed, the cheapest is O2.", "Relaxing moves the nearest atoms: 3 Pb by between 0.34 Å inwards and 0.36 Å outwards. The only distance that shortens by 0.4 Å or more, to under 3.6 Å, is O–Pb, from 2.79 to 2.32 Å.", "The crystal's gap in r²SCAN is 1.53 eV, and the vacancy leaves 2.0 electrons in it, about 0.3 eV above the valence band.", "A learned potential (PET-OMat) gave DFT its first guesses. It also pushed the atoms around this vacancy to look for other minima, and the lowest that it reached in that way led DFT to the same energy as another starting structure. From the undistorted crystal, DFT reached the same energy. Also relaxed: another O2, at the same energy (its largest move is O's 0.45 Å, its tightest new contact is O–Pb at 2.32 Å and its highest filled level lies about 0.3 eV above the valence band); O1, 0.12 eV higher (its largest move is Pb's 0.38 Å).", "The remaining notes are on the crystal's structure and ground state.", "The crystal's relaxation began in space group Pbam with 28 atoms in the primitive cell, and ended within 0.03 Å of the higher symmetry of space group P4_2/mbc."]}, "run_times": {"this_property": ["The learned potential PET-OMat, relaxations of a supercell with a vacancy (83 atoms, 3 defect positions): 2.4 min on 16 vCPUs (AMD EPYC).", "r²SCAN relaxation in a fixed cell, 10 runs (4 k-points): from 3.4 min (84 atoms, 5 steps) to 18 min (83 atoms, 17 steps) on 16 vCPUs, summing to 86 min.", "r²SCAN single point, 24 runs (83 atoms): from 26 s (4 k-points) to 3.5 min (4 k-points, spin-polarised) on 16 vCPUs, summing to 41 min.", "r²SCAN single point, 2 runs (28 atoms): 17 s (12 k-points) and 33 s (36 k-points) on 4 vCPUs (AMD EPYC).", "Together these used 35 vCPU-hours.", "Its runs, timed or not, include those on the perfect crystal, but not any shared ones behind its element's energy."]}}